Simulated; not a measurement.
{"formula": "Ir3Si5", "space_group": "P2_1/c", "property": "point defect", "of": {"defect": "N on Si's site", "site": ["Si", "4e", 0.4473, 0.2197, 0.3066]}, "method": {"name": "HSE06 supercell at one k-point, with the atoms held where r²SCAN left them after a search in PBEsol, and corrected for its size", "program": "VASP 6.6.1, with our DFT code for the band gap and the permittivities, and pydefect 0.10.1 for the correction", "known_error": "Twenty donors' levels were 0.13 eV from measured ones on average, but the eight deeper than 0.1 eV were 0.3 off and the worst 1.2."}, "notes": ["Only the nearest neighbours are listed, so longer bonds may be left out.", "The remaining notes are on the crystal's structure and ground state.", "In an intermetallic compound, boride, carbide or silicide of a transition metal, the gap in r²SCAN can be too wide as well as too narrow."], "caution": "Some of these results are doubtful; see the notes after them.", "values": {"host_band_gap_eV": 1.5, "stable_charges": null, "transition_levels": [{"charges": "+1/-1", "above_valence_band_eV": null, "below_conduction_band_eV": null}, {"charges": "-1/-2", "above_valence_band_eV": 1.16, "below_conduction_band_eV": 0.34}, {"charges": "-2/-3", "above_valence_band_eV": 1.17, "below_conduction_band_eV": 0.33}]}, "structure": {"cell": {"a": 6.427, "b": 14.223, "c": 11.563, "beta": 116.51}, "sites": [["Ir", "4e", 0.0491, 0.2475, 0.2557], ["Ir", "4e", 0.0801, 0.5432, 0.2725], ["Ir", "4e", 0.2332, 0.6642, 0.9941], ["Ir", "4e", 0.236, 0.6662, 0.6329], ["Ir", "4e", 0.4283, 0.0983, 0.1111], ["Ir", "4e", 0.4324, 0.0933, 0.6033], ["Si", "4e", 0.0482, 0.1495, 0.0912], ["Si", "4e", 0.0732, 0.1573, 0.4316], ["Si", "4e", 0.1339, 0.1094, 0.6716], ["Si", "4e", 0.1387, 0.1133, 0.8912], ["Si", "4e", 0.2569, 0.5105, 0.924], ["Si", "4e", 0.2587, 0.5123, 0.7052], ["Si", "4e", 0.328, 0.5566, 0.165], ["Si", "4e", 0.3507, 0.5627, 0.5086], ["Si", "4e", 0.3827, 0.7482, 0.8562], ["Si", "4e", 0.4473, 0.2197, 0.3066]], "relaxed_in": "r²SCAN", "starting_structure": "a calculated one from the Materials Project"}, "ground_state": {"method": "r²SCAN", "program": "our DFT code", "energy_above_hull_meV_per_atom": 0, "magnetic_order": "none"}, "notes_on_the_results": {"notes": ["Charges from +1 to −3 were calculated, in a supercell of 128 atoms whose images lie 11.6 Å apart. There, at one mean-value k-point, away from Γ, VASP relaxed 21 defect structures with PBEsol, and then, with r²SCAN, the best at each charge that the defect held. A relaxation stops, often at its first step in the second functional, once it is predicted to gain under 4 meV more in the first or 8 meV in the second, and that gain is counted. One that runs out of steps may have up to 50 meV left. The size correction (after Kumagai and Oba) uses a static permittivity of 29 to 33 by axis. Of three sites it is on the one that is lowest at a charge of +1, by 0.57 and 0.69 eV in PBEsol. Its other charges were started only there, and on another site its levels may differ. Of the ten sites that Si has, only three were calculated.", "VASP then ran HSE06 on four of the defect's structures and on the perfect cell, with the atoms held. Those are the states that were stable in r²SCAN or might become so, and the hybrid hasn't tested any other charge. The valence-band top is the perfect cell's highest level, moved by r²SCAN's step from its k-point to the true top, and the gap of 1.5 eV is HSE06's by our DFT code. These values leave out spin–orbit coupling, which narrows the ground state's gap by 0.06 eV.", "As the Fermi level rises through the gap, the defect's charge seems to go from +1 to −1, then −2, then −3. (+1/−1) isn't settled: at a charge of 0, its hole might trap itself in so polar a crystal, and no distortion that would trap it was calculated. Whatever that state's energy, the charges +1 and −1 cross 0.34 eV above the valence-band top and 1.16 eV below the conduction-band bottom, so the acceptor level is at least that deep. The charge of +1 may not be stable at all, since the state at a charge of 0 may lie lower. (−1/−2) lies 1.16 eV above the valence-band top and 0.34 eV below the conduction-band bottom. (−2/−3) lies 1.17 eV above the valence-band top and 0.33 eV below the conduction-band bottom.", "Counting from the valence-band top, the study from r²SCAN's energies, in the same gap, has (+1/−1) unsettled at 0.48 eV; (−1/−2) at 1.20 eV; (−2/−3) at 1.29 eV. Not all of that study's levels are settled.", "At a charge of +1, it has 3 Ir at 2.03 to 2.11 Å, where Si had 4 Ir at 2.39 to 2.80 Å and 3 Si at 2.60 to 2.84 Å, and lies 0.7 Å off the site. At a charge of −1, it has 1 Si at 1.74 Å and 3 Ir at 2.23 to 2.27 Å, where Si had 4 Ir at 2.39 to 2.80 Å and 3 Si at 2.60 to 2.84 Å, and lies 0.5 Å off the site, and one Si atom has moved 1.4 Å towards the defect's site. At a charge of −2, with one unpaired electron and 59% of the atoms' spin on one N and two Ir, it has 1 Si at 1.71 Å and 3 Ir at 2.21 to 2.38 Å, where Si had 4 Ir at 2.39 to 2.80 Å and 3 Si at 2.60 to 2.84 Å, and lies 0.5 Å off the site, and one Si atom has moved 1.4 Å towards the defect's site. At a charge of −3, it has 2 Si at 1.83 Å and 1 Ir at 2.22 Å, where Si had 4 Ir at 2.39 to 2.80 Å and 3 Si at 2.60 to 2.84 Å, and lies 1.5 Å off the site.", "The charge −2 is stable by only 0.01 eV, which is within this method's error, so it may not be stable at all."]}, "run_times": {"this_property": ["Our DFT code, r²SCAN single point (64 atoms, 12 k-points): 14 s on 16 vCPUs (AMD EPYC).", "Our DFT code, HSE06 single point with band energies (64 atoms, 6 k-points, bands at 3 k-points): 5.0 min on 32 vCPUs (AMD EPYC).", "Our DFT code, r²SCAN single point with band energies (64 atoms, 24 k-points, bands at 4 k-points): 25 s on 16 vCPUs (AMD EPYC).", "Our DFT code, r²SCAN DFPT Γ-point phonons, permittivity and Born charges with their ground state (64 atoms, 36 k-points, further k-points of its own for the field's response): 37 min on 16 vCPUs (AMD EPYC).", "pydefect, finite-size charge corrections, 26 runs: 2 to 3 s each on 4 vCPUs, summing to 57 s.", "Its runs, timed or not, include those on the perfect crystal, and the semilocal search for the defect's structures."]}}